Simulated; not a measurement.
{"what": "the O 1s and Si 2p XPS lines at a defect", "defect": "a vacancy of O", "passivant": "H", "place": "0.6 Å into the amorphous SiO₂ from interface 1, 4H-SiC(11-20) under SiO₂", "stack": "SiO₂ on 4H-SiC(11-20)", "model": "The clean cell has 247 atoms and is 10.7 × 10.1 Å in the plane. It repeats 15 Å of 4H-SiC and 11 Å of amorphous SiO₂, with no vacuum. In the plane the 4H-SiC has r²SCAN's lattice constant (a = 3.078 Å). The film is one small, fully bonded network of about 2.2 g/cm³, which stands in for the glass. Interface 1 has seven Si–O, four C–Si and three C–O bonds to the film. Interface 2 has seven Si–O, five C–Si and two C–O bonds to the film. The cell is one of 48 networks that were annealed by switching bonds under a model of springs, with four H atoms on chosen sorts of site. The learned potential PET-MAD relaxed the lowest, and r²SCAN chose among eight for a low energy, a clean gap, a small field in the channel and a usual density. The cell was aged until 47 anneals and pushes with PET-MAD proposed nothing that r²SCAN put 0.01 eV lower. r²SCAN then relaxed its atoms and its period. A real interface has many local structures, and this is only one.", "method": "XPS binding energies by ΔSCF in VASP 6.6.1, with plane waves to 420 eV and PAW potentials, in the screened hybrid HSE06, the meta-GGA r²SCAN and the GGA PBEsol, each self-consistent. A binding energy is the total energy with one core electron taken from one atom, less the ground state's, with the atoms held. The valence electrons relax about the hole. The hole is spherical and has no spin, and the other core electrons are frozen, so there are no multiplets, spin–orbit splittings, satellites or widths. The structures were relaxed beforehand in our DFT code's HSE06. The runs have the one k-point (¼, ¼, ¼). The electron leaves the cell, and the hole's periodic images are removed by this study's own solution of Komsa and Pasquarello's model, with the layers' calculated optical permittivities. That leaves a lone hole at its nearest interface, with the thick layer on each side going on for ever, and with any layer of under 8.5 Å between them as it is. No layer has free carriers. The defect has the lowest form that a search found near its site, from starts that were built by rule or proposed by learned potentials. It's named as it was built, and its bonds show what it became. Only a few of the added and near atoms have a hole. Most near ones were picked for a bond to an added atom or for the largest change of their potential in our DFT code, so they aren't typical. Each charge has the spin that a search for lower electronic states found in our DFT code, and keeps it with the hole. Of the charges that stayed at the defect, those given are up to three that HSE06 has lowest as the Fermi level crosses the gap of 4H-SiC, with the one at its top, and the neutral one of a bare O vacancy. None under −4 was tried, and those over +4 only for some impurities and added protons. The defect's own images are removed by that model too, with static permittivities, and its cell is lined up with the clean stack at the far atoms. The PAW files are C, H, O and Si_GW. VASP's warning from BRMIX comes once, as a charged cell's run starts from neutral atoms' densities, and is harmless there. Where mixing didn't settle, a run went on by direct minimisation, and any error from FEXCP is that first try's.", "known_errors": "Against measurements, this study's HSE06 values (r²SCAN's at metals) were off on average by 0.32 eV (28.4%) in 55 shifts of atoms at interfaces or defects (with the right sign in 50 of the 51 of 0.3 eV or more), 0.33 eV (12.1%) in 16 shifts between layers (with the right sign in 16 of the 16 of 0.3 eV or more) and 0.42 eV (42% of a typical shift of 1 eV) in 38 lines counted from another element's or from a metal's Fermi level. Our marks are 25% with nine right signs in ten for each of the first two groups, and 0.5 eV for the third. By those, the first misses. Without GeO₂'s values, whose miss led us to change Ge's PAW file, the first group was 0.29 eV (26.6%) off, and the first misses. 49 more measured values have no calculated one. A measured peak's assignment to a bonding is itself often inferred, and some were measured on another shell, as Ga's and Ge's 3d. Of the shifts in the first two groups, O's 12 were 0.50 eV (32.1%) off; Si's 36 were 0.20 eV (10.8%) off. As a test of the frozen core, HSE06's shifts between gas molecules were set against all-electron ΔSCF in PySCF: O 1s was, on average over 15 shifts, 0.02 eV (1%) off; Si 2p was, on average over 5 shifts, 0.26 eV (12%) too large. In r²SCAN, a cell of twice the area moved six shifts in three clean stacks by up to 0.04 eV (4% of a shift of 1 eV), and a 4 × 4 mesh of k-points by up to 0.01. A shift between two layers includes this model's interface dipole. Its error can only be judged from the band offsets, which have the functional's own error too. Over this study's defects the size checks average 0.02, 0.03 and 0.07 eV at charges 0, ±1 and ±2 (about 9, 3 and 6% of the initial-state changes), though far-reaching forms have none. At ±3 and ±4, where few have one, the correction for the defect's images averages 0.4 eV (25%). No higher charge has one, so those are the least sure. ", "notes": ["With the defect in charge +1, the passivant has left the vacancy's neighbours, and bonds only to O206.", "With the defect in charge −1, the passivant has left the vacancy's neighbours, and bonds only to O206; some of its carriers may lie in one of the stack's own traps, and not on the defect."], "conventions": "A shift is positive where the binding energy is higher, and counts from a layer's mean line in the clean stack: O 1s from that of the amorphous SiO₂ and Si 2p from that of the 4H-SiC. A mean line is that of the layer's regular inner atoms, with their mean initial state and the mean screening of up to three of them. A shift's initial-state part is that of the core's Kohn–Sham level in the ground state, and its final-state part is the rest, which comes from how the hole is screened. Each binding energy is calculated as a difference from the same line in a gas, and put on an absolute scale by the measured O 1s at 539.9 eV in H₂O (as given in Huang, J. Chem. Theory Comput., 20, 7990, 2024) and Si 2p at 107.3 eV in SiH₄ (as given in Ozaki, arXiv:1607.05544, 2016). A shift uses no measured value. The valence edge of 4H-SiC is its bulk's, at the layer's middle in the clean stack, in each functional's own bands, and a crystal's includes spin–orbit coupling. Its distance from this cell's last filled level is our DFT code's, with r²SCAN's for PBEsol. A measurement from the Fermi level is higher by that level's height over the edge. An IAO charge is an atom's charge in our DFT code's intrinsic atomic orbitals, in HSE06, without the hole. Atoms keep their numbers in the clean stack. A depth counts from the plane that divides two layers, which an interface's own atoms can lie on either side of. Both interfaces are 4H-SiC(11-20) under SiO₂. Added atoms follow the last. A change is an atom's binding energy with the defect, less its own in the clean stack. Places in Å count from the defect's centre, with z across the layers.", "mean_lines_of_the_clean_stack": [{"line": "Si 2p", "layer": "4H-SiC", "inner_atoms": 48, "of_which_a_hole_counts_in_the_mean": 1, "shift_eV": "the zero", "Si 2p binding energy from the valence edge of 4H-SiC, eV": {"HSE06": 99.23, "r²SCAN": 99.61, "PBEsol": 99.81}, "standard_deviation_of_their_initial_state_shifts_in_PBEsol_eV": 0.04, "slope_of_the_layer's_initial_state_shifts_along_z_in_PBEsol_eV_per_nm": -0.04, "part of the line that is screening by the other layers, in the continuum model, eV": 0.04}, {"line": "Si 2p", "layer": "amorphous SiO₂", "inner_atoms": 14, "of_which_a_hole_counts_in_the_mean": 3, "shift_eV": {"HSE06": 2.46, "r²SCAN": 2.53, "PBEsol": 2.36}, "Si 2p binding energy from the valence edge of 4H-SiC, eV": {"HSE06": 101.69, "r²SCAN": 102.14, "PBEsol": 102.17}, "standard_deviation_of_their_initial_state_shifts_in_PBEsol_eV": 0.17, "slope_of_the_layer's_initial_state_shifts_along_z_in_PBEsol_eV_per_nm": -0.17, "part of the line that is screening by the other layers, in the continuum model, eV": -0.17}, {"line": "O 1s", "layer": "amorphous SiO₂", "inner_atoms": 26, "of_which_a_hole_counts_in_the_mean": 3, "shift_eV": "the zero", "O 1s binding energy from the valence edge of 4H-SiC, eV": {"HSE06": 530.8, "r²SCAN": 531.32, "PBEsol": 531.57}, "standard_deviation_of_their_initial_state_shifts_in_PBEsol_eV": 0.13, "slope_of_the_layer's_initial_state_shifts_along_z_in_PBEsol_eV_per_nm": -0.17, "part of the line that is screening by the other layers, in the continuum model, eV": -0.19}], "the_same_atoms_in_the_clean_stack": [{"atom": "O206", "place": "0.6 Å into the amorphous SiO₂ from interface 1", "bonds_angstrom": {"C156": 1.454, "Si181": 1.664}, "bond_angles_degrees": [118], "iao_charge": -0.65, "O 1s shift, eV": {"HSE06": -0.8, "r²SCAN": -0.84, "PBEsol": -0.78}, "parts_of_PBEsol's_shift_eV": {"initial_state": 0.41, "final_state": -1.19}}, {"atom": "Si181", "place": "0.7 Å into the amorphous SiO₂ from interface 1", "bonds_angstrom": {"O218": 1.602, "O215": 1.62, "O206": 1.664, "C150": 1.898}, "iao_charge": 1.65, "Si 2p shift, eV": {"HSE06": 1.5, "r²SCAN": 1.55, "PBEsol": 1.41}, "parts_of_PBEsol's_shift_eV": {"initial_state": 0.63, "final_state": 0.78}}, {"atom": "Si151", "place": "0.7 Å into the 4H-SiC from interface 1", "bonds_angstrom": {"O215": 1.633, "C152": 1.86, "C138": 1.88, "C158": 1.882}, "iao_charge": 1.29, "Si 2p shift, eV": {"HSE06": 0.56, "r²SCAN": 0.57, "PBEsol": 0.53}, "parts_of_PBEsol's_shift_eV": {"initial_state": 0.18, "final_state": 0.35}}], "with_the_defect": [{"charge": "+1", "net_spin_moment_mu_B": 0, "place": "0.7 Å into the amorphous SiO₂ from interface 1", "new_bonds_angstrom": {"Si151–Si181": 2.44, "O206–H248": 1.0}, "atoms_with_a_hole": [{"atom": "O206", "which": "bonded to the added H", "place": "0.6 Å into the amorphous SiO₂ from interface 1", "bonds_angstrom": {"H248": 1.003, "C156": 1.493, "Si181": 1.896}, "bond_angles_degrees": [111, 115, 116], "iao_charge": -0.51, "O 1s shift, eV": {"HSE06": 2.23, "r²SCAN": 2.15, "PBEsol": 2.02}, "parts_of_PBEsol's_shift_eV": {"initial_state": 3.17, "final_state": -1.15}, "change_eV": {"HSE06": 3.03, "r²SCAN": 2.99, "PBEsol": 2.8}, "parts_of_PBEsol's_change_eV": {"initial_state": 2.76, "final_state": 0.04}}, {"atom": "Si181", "which": "1.6 Å from the defect's centre", "place": "0.6 Å into the amorphous SiO₂ from interface 1", "bonds_angstrom": {"O218": 1.6, "O206": 1.896, "C150": 1.904, "Si151": 2.442}, "iao_charge": 1.16, "Si 2p shift, eV": {"HSE06": 2.15, "r²SCAN": 2.09, "PBEsol": 1.95}, "parts_of_PBEsol's_shift_eV": {"initial_state": 1.76, "final_state": 0.19}, "change_eV": {"HSE06": 0.65, "r²SCAN": 0.54, "PBEsol": 0.54}, "parts_of_PBEsol's_change_eV": {"initial_state": 1.13, "final_state": -0.59}}, {"atom": "Si151", "which": "2.1 Å from the defect's centre", "place": "0.7 Å into the 4H-SiC from interface 1", "bonds_angstrom": {"C152": 1.87, "C138": 1.89, "C158": 1.928, "Si181": 2.442}, "iao_charge": 0.78, "Si 2p shift, eV": {"HSE06": 0.7, "r²SCAN": 0.65, "PBEsol": 0.64}, "parts_of_PBEsol's_shift_eV": {"initial_state": 0.68, "final_state": -0.04}, "change_eV": {"HSE06": 0.14, "r²SCAN": 0.07, "PBEsol": 0.11}, "parts_of_PBEsol's_change_eV": {"initial_state": 0.5, "final_state": -0.39}}], "near_atoms_angstrom": {"H248": [0.16, -1.19, 0.09], "O206": [-0.8, -1.03, -0.15], "Si181": [-1.38, 0.78, -0.11], "Si151": [0.58, 1.45, -1.4], "O197": [1.77, -1.45, 0.03], "O218": [-1.84, 0.9, 1.42], "C156": [-1.19, -1.77, -1.39], "C158": [2.39, 0.78, -1.43], "Si157": [2.37, -1.09, -1.52], "C138": [-0.24, 0.73, -2.95], "Si137": [-0.27, -1.14, -2.96], "C150": [-2.83, 0.71, -1.34], "Si189": [3.04, -1.01, 1.03], "C152": [0.64, 3.32, -1.4], "O213": [-1.81, 3.4, -0.2], "O236": [0.37, 3.65, 1.49], "Si168": [-0.29, 4.02, 0.06], "Si155": [-1.14, -3.69, -1.37], "O243": [-0.4, -4.41, -0.08]}, "PBEsol's initial-state changes of the near atoms' lines, with no hole, eV": {"O206 1s": 2.76, "Si181 2p": 1.13, "Si151 2p": 0.5, "O197 1s": 1.27, "O218 1s": 0.8, "C156 1s": 0.99, "C158 1s": 0.74, "Si157 2p": 0.66, "C138 1s": 0.53, "Si137 2p": 0.52, "C150 1s": 0.74, "Si189 2p": 0.76, "C152 1s": 0.66, "O213 1s": 0.86, "O236 1s": 0.55, "Si168 2p": 0.52, "Si155 2p": 0.62, "O243 1s": 0.66}}, {"charge": "−1", "net_spin_moment_mu_B": 0, "place": "0.8 Å into the amorphous SiO₂ from interface 1", "new_bonds_angstrom": {"Si151–Si181": 2.53, "O206–H248": 0.98}, "broken_bonds_angstrom": {"C156–O206": 2.67}, "atoms_with_a_hole": [{"atom": "O206", "which": "bonded to the added H", "place": "1.5 Å into the amorphous SiO₂ from interface 1", "bonds_angstrom": {"H248": 0.981, "Si181": 1.64}, "bond_angles_degrees": [112], "iao_charge": -0.85, "O 1s shift, eV": {"HSE06": -2.2, "r²SCAN": -2.2, "PBEsol": -2.15}, "parts_of_PBEsol's_shift_eV": {"initial_state": -1.28, "final_state": -0.87}, "change_eV": {"HSE06": -1.4, "r²SCAN": -1.36, "PBEsol": -1.37}, "parts_of_PBEsol's_change_eV": {"initial_state": -1.69, "final_state": 0.32}}, {"atom": "Si181", "which": "1.3 Å from the defect's centre", "place": "0.8 Å into the amorphous SiO₂ from interface 1", "bonds_angstrom": {"O206": 1.64, "O218": 1.661, "C150": 1.967, "Si151": 2.525}, "iao_charge": 1.23, "Si 2p shift, eV": {"HSE06": 0.24, "r²SCAN": 0.23, "PBEsol": 0.23}, "parts_of_PBEsol's_shift_eV": {"initial_state": -0.1, "final_state": 0.33}, "change_eV": {"HSE06": -1.26, "r²SCAN": -1.31, "PBEsol": -1.18}, "parts_of_PBEsol's_change_eV": {"initial_state": -0.73, "final_state": -0.45}}, {"atom": "Si151", "which": "2.2 Å from the defect's centre", "place": "0.6 Å into the 4H-SiC from interface 1", "bonds_angstrom": {"C152": 1.9, "C138": 1.901, "C158": 1.961, "Si181": 2.525}, "iao_charge": 0.71, "Si 2p shift, eV": {"HSE06": -0.57, "r²SCAN": -0.59, "PBEsol": -0.51}, "parts_of_PBEsol's_shift_eV": {"initial_state": -0.44, "final_state": -0.07}, "change_eV": {"HSE06": -1.13, "r²SCAN": -1.17, "PBEsol": -1.04}, "parts_of_PBEsol's_change_eV": {"initial_state": -0.62, "final_state": -0.42}}], "near_atoms_angstrom": {"O206": [-0.61, -0.59, 0.78], "Si181": [-0.99, 0.82, 0.05], "H248": [-0.3, -1.27, 0.14], "Si151": [0.99, 1.44, -1.4], "C156": [-0.7, -1.82, -1.59], "O218": [-1.59, 1.49, 1.44], "O197": [2.33, -1.48, -0.01], "C150": [-2.37, 0.76, -1.35], "Si149": [-2.4, -1.17, -1.47], "C138": [0.23, 0.76, -3.01], "Si137": [0.18, -1.14, -2.98], "C158": [2.84, 0.8, -1.48], "H162": [-3.15, -1.66, -0.3], "O213": [-1.35, 3.49, -0.28], "C152": [1.1, 3.33, -1.46], "Si155": [-0.66, -3.59, -1.48], "O236": [0.81, 3.75, 1.42], "Si168": [0.17, 4.1, -0.04], "O243": [0.08, -4.36, -0.19]}, "PBEsol's initial-state changes of the near atoms' lines, with no hole, eV": {"O206 1s": -1.69, "Si181 2p": -0.73, "Si151 2p": -0.62, "C156 1s": -3.21, "O218 1s": -0.77, "O197 1s": -0.34, "C150 1s": -0.46, "Si149 2p": -0.71, "C138 1s": -0.58, "Si137 2p": -0.91, "C158 1s": -0.18, "O213 1s": -0.25, "C152 1s": -0.21, "Si155 2p": -0.87, "O236 1s": -0.2, "Si168 2p": -0.43, "O243 1s": -0.5}}], "agreement_of_the_functionals_on_the_changes": {"margin": 0.1, "all methods": {"on_each_atom's_sign": {"agree": 5, "disagree": 0, "too_close_to_tell": 1}, "on_each_pair's_order": {"agree": 14, "disagree": 0, "too_close_to_tell": 1}}, "r²SCAN against HSE06": {"on_each_atom's_sign": {"agree": 5, "disagree": 0, "too_close_to_tell": 1}, "on_each_pair's_order": {"agree": 14, "disagree": 0, "too_close_to_tell": 1}, "mean_difference": -0.045, "mean_absolute_difference_as_percent_of_the_mean_size": 4.6, "mean_absolute_difference_in_changes_between_atoms_as_percent_of_their_mean_size": 2.9}, "PBEsol against HSE06": {"on_each_atom's_sign": {"agree": 6, "disagree": 0}, "on_each_pair's_order": {"agree": 15, "disagree": 0}, "mean_difference": -0.0283, "mean_absolute_difference_as_percent_of_the_mean_size": 7.5, "mean_absolute_difference_in_changes_between_atoms_as_percent_of_their_mean_size": 7.7}}, "median minutes for one hole on 32 CPUs, with each functional starting from the last one's orbitals": {"PBEsol": 2.3, "r²SCAN": 3.1, "HSE06": 14.1}, "run_times": ["single points of the ground state in VASP, in PBEsol, then r²SCAN, then HSE06, 3 runs (247 atoms): 1,030 to 1,676 s each on 32 vCPUs (AMD EPYC, Intel Xeon).", "single points with a core hole in VASP, in PBEsol, then r²SCAN, then HSE06, 16 runs (247 atoms): 632 to 1,705 s each on 32 vCPUs (AMD EPYC, Intel Xeon)."]}